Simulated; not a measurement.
{"material": "amorphous Lu₀.₅Sr₀.₅O₀.₉₁N₀.₂₃ on 4H-SiC", "family": "amorphous insulators on GaN and silicon carbide", "design": {"channel": "4H-SiC", "host": "Lu", "guest": "Sr", "share": 0.5, "nitrogen": 0.2}, "what": "band alignment of amorphous Lu₀.₅Sr₀.₅O₀.₉₁N₀.₂₃ on 4H-SiC(0001)", "method": "The line-up is the mean of 10 stacks in r²SCAN, and the insulator's edges are the median of 6 vibrating cells in dielectric-dependent PBE0. All were quenched with the learned potential PET-MAD. The channel's edges are HSE06's, with spin–orbit coupling. The code is our DFT code, but for the channel's lattice and spin–orbit shift and the permittivity, which are VASP's. The interfaces are abrupt, with no interlayer. A stack has a gap if r²SCAN gives it over 0.3 eV at its one k-point. The others are averaged in, and the barriers are unsound if they are the majority. The optical permittivity is from r²SCAN in VASP.", "check_against_measurements": {"summary": "Barriers for holes were compared with 18 photoemission values from three groups, mostly of simple oxides on GaN. A change of insulator within one group's values was 0.63 eV off, against 1.03 eV for predicting no change, but among the metal oxides alone it was hardly better than predicting no change. Barriers for electrons failed the same check (1.6 eV off, no better than no change), and oxynitrides, the interface's own dipole and the other properties are unchecked.", "properties": {"barrier for holes": {"bar": "missed, with an error in a change of 0.63 eV, where 0.5 was allowed and predicting no change gives 1.03", "least_change_taken_as_resolved": "0.65 eV"}}, "failed": {"barrier for electrons": "an error in a change of 1.63 eV, against a bar of 0.50 and 1.60 for predicting no change"}}, "known_limit": "Against 12 measured cases on GaN and SiC, ten of this method's conduction edges were within about 0.8 eV, as often high as low. MgO's was about 3 eV too low, and that of an oxide of Al and Ti 1.5 eV too high. So a change in the barrier for electrons between insulators was no better than predicting none.", "caveats": ["By our own rule, a cell is partly crystallised if its cations' strongest Bragg peak is over half a perfect crystal's. Glassy ones have 0.15 to 0.4 of it, and some lie between.", "The hybrid's gaps of these glasses can miss those of real films by about 2 eV either way. Silica's is 9.9 eV against a measured 8.9 (Afanas'ev and Stesmans, 2000), and MgO's barriers on GaN are 2.3 eV for holes and 0.1 for electrons, against a measured 1.2 and 2.8 (Supardan and colleagues, 2019)."], "percent_of_stacks_with_a_gap": 50.0, "channel_gap_ev": 3.137, "values": {"electron_barrier_ev": -0.124, "hole_barrier_ev": -0.0, "insulator_gap_ev": 3.013, "density_g_cm3": 6.421, "optical_permittivity": 3.838}, "standard_errors_of_sampling": {"electron_barrier_ev": 0.171, "hole_barrier_ev": 0.185, "insulator_gap_ev": 0.169, "density_g_cm3": 0.043, "optical_permittivity": 0.029}, "partly_crystallised_but_counted_with_the_rest": {"stacks": "0 of 10", "cells_of_the_glass": "1 of 6"}, "definitions": "The barrier for holes is the channel's valence edge less the insulator's, and that for electrons is the insulator's conduction edge less the channel's. By our own rule, the glass's valence edge passes over one filled level for every 20 anions, which in oxides usually puts it 0.2 to 0.7 eV under the highest, and with nitrogen can put it further. Its conduction edge passes over up to as many empty levels that are spread over fewer than ten atoms.", "run_times": ["r²SCAN and HSE06 on the channel's crystal in our DFT code (8 atoms): 8 s on 16 vCPUs (Intel Xeon).", "melt, quench and vibrations of the glass with PET-MAD, 6 runs (98 atoms): 769 to 1,859 s each on 4 vCPUs (AMD EPYC, Intel Xeon).", "r²SCAN relaxation of the glass in our DFT code, 6 runs (98 atoms): 240 to 735 s each on 16 vCPUs (AMD EPYC).", "levels of the glass in our DFT code, once with HSE06 and twice with dielectric-dependent PBE0, 6 runs (98 atoms): 498 to 1,019 s each on 16 vCPUs (AMD EPYC, Intel Xeon).", "melt and quench of the insulator on the channel with PET-MAD, 10 runs (273 atoms): 699 to 1,386 s each on 16 vCPUs (AMD EPYC, Intel Xeon).", "r²SCAN relaxation of the stack in our DFT code, 10 runs (369 atoms): 348 to 1,067 s each on 16 vCPUs (AMD EPYC, Intel Xeon)."]}